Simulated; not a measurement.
{"formula": "LaZnInS3", "space_group": "Pnma", "property": "orbital make-up of the electronic states", "method": {"name": "r²SCAN, with Löwdin's projections of the states", "program": "our DFT code", "known_error": "In our tests on 61 crystals, our DFT code and VASP agreed within 0.05 eV on a centre and 1 point on a share nine times in ten, but another choice of orbitals often changes a share by 10 to 60% of itself, and typically moves a centre by 0.1 eV, or by 0.3 for an early metal's d and 0.7 for a metal's p."}, "notes": ["Our DFT code projects the states on free atoms' orbitals, made orthogonal by Löwdin's method, and our own script averages over energy, so counts and shares are approximate.", "A shell's centre is the mean energy of the middle 80% of its filled states, over all its element's atoms, and its marks are the means around their 10% and 90% points. Its count includes its share of the bonds, so a formally empty shell has one too.", "In our tests against measurement (in arXiv:1505.05245 and arXiv:2007.11150), r²SCAN put the d states of Zn and Cd 1.6 to 3.2 eV too high.", "Energies are from the valence-band top, and states are counted down to −12 eV, or −17 for La 5d, Zn 3d, In 5s, In 5p and S 3p. A shell may have gaps between its marks, so its centre is a mean and needn't be a level. Weight in a distant band can pull a mark far out, and the centre too.", "The shares of the highest filled and the lowest empty state are means over any states that are degenerate with them. Those within 0.3 eV can differ, since a flatter band nearby can outweigh that state.", "The rest of the states lies in shells that aren't named, such as most elements' outer s, or in no orbital, as between the atoms. Most metals' empty p shells aren't projected on, so their neighbours' counts and shares take in part of that weight.", "The d shell of La is wide enough to take in part of the neighbours' states, so its weight in the filled states can be too high.", "The f shell of La is empty in the free atom, so its count is mixed in from other states, and its weight in the filled states depends much on the projection.", "r²SCAN puts the empty f levels of La too low, so their share of the lowest empty states can be too high.", "These states are calculated without spin–orbit coupling, which would split In 5p.", "The remaining notes are on the crystal's structure and ground state.", "The gap in r²SCAN is typically 20 to 30% too narrow, by our tests."], "values": {"filled_shells": {"La 5d": {"electrons_per_atom": 1.7, "centre_eV": null, "lower_mark_eV": null, "upper_mark_eV": -1.7}, "La 4f": {"electrons_per_atom": 0.2, "centre_eV": -2.03, "lower_mark_eV": -3.8, "upper_mark_eV": -0.7}, "Zn 3d": {"electrons_per_atom": 10.0, "centre_eV": -7.09, "lower_mark_eV": -7.2, "upper_mark_eV": -6.6}, "In 5s": {"electrons_per_atom": 1.9, "centre_eV": -2.86, "lower_mark_eV": -5.7, "upper_mark_eV": -0.6}, "In 5p": {"electrons_per_atom": 1.0, "centre_eV": null, "lower_mark_eV": null, "upper_mark_eV": -1.8}, "S 3p": {"electrons_per_atom": 4.8, "centre_eV": -2.8, "lower_mark_eV": -5.2, "upper_mark_eV": -1.3}}, "shares_within_0.3_eV_of_the_valence_band_top_percent": {"S 3p": 50, "In 5s": 35, "La 5d": 4, "La 4f": 4, "In 5p": 2, "Zn 3d": 1, "the rest": 5}, "shares_within_0.3_eV_of_the_conduction_band_bottom_percent": {"In 5p": 27, "La 5d": 22, "La 4f": 11, "S 3p": 7, "In 5s": 1, "the rest": 32}, "shares_of_the_highest_filled_state_percent": {"S 3p": 48, "In 5s": 37, "La 4f": 6, "In 5p": 3, "La 5d": 2, "the rest": 4}, "shares_of_the_lowest_empty_state_percent": {"In 5p": 32, "La 5d": 25, "La 4f": 9, "S 3p": 3, "the rest": 31}}, "structure": {"cell": {"a": 11.442, "b": 4.228, "c": 12.042}, "sites": [["La", "4c", 0.0188, 0.25, 0.1733], ["Zn", "4c", 0.2494, 0.25, 0.805], ["In", "4c", 0.1583, 0.25, 0.5199], ["S", "4c", 0.1074, 0.25, 0.9407], ["S", "4c", 0.2815, 0.25, 0.2072], ["S", "4c", 0.4481, 0.25, 0.8387]], "relaxed_in": "r²SCAN", "starting_structure": "a calculated one from the Open Quantum Materials Database"}, "ground_state": {"method": "r²SCAN", "program": "our DFT code", "energy_above_hull_meV_per_atom": 100, "magnetic_order": "none"}, "notes_on_the_results": {"notes": ["Part of La 5d lies far down, among the s bands, which pull its lower mark down to −12.5 eV, and can pull its centre too, which comes out at −4.21 eV, so neither is given as a value.", "Part of In 5p lies far down, among the s bands, which pull its lower mark down to −12.8 eV, and can pull its centre too, which comes out at −4.97 eV, so neither is given as a value."]}, "run_times": {"this_property": ["Our DFT code, r²SCAN single point with density of states (24 atoms, 54 k-points, 325-point k-mesh for the density of states): 50 s on 16 vCPUs (AMD EPYC)."]}}